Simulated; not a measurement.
{"formula": "C18H4F10N2O", "space_group": "P1", "property": "electric field gradients and quadrupole couplings", "method": {"name": "r²SCAN+rVV10", "program": "dft", "known_error": "In our tests on 74 crystals, 83 quadrupole couplings of various elements lay typically 10% from the measured ones, and within 25% four times in five, though small ones can be far off."}, "notes": ["The gradients are for atoms at rest. Vzz is the tensor's principal value of largest size. A coupling is the size of eQVzz/h, for the isotope's tabulated quadrupole moment Q (Stone, IAEA, INDC(NDS)-0833, 2021). A site's number counts its element's sites in the structure's order.", "Our tests had no ²H, and no ¹⁴N in a molecule. Where water or a CH₃, NH₃ or NH₄ group turns, a measured coupling is an average, and can be far smaller."], "caution": "Some of these results are doubtful; see the notes after them.", "values": {"sites": {"C1": {"Vzz_1e21_V_per_m2": 2.39, "asymmetry": 0.2}, "C2": {"Vzz_1e21_V_per_m2": 4.09, "asymmetry": 0.43}, "C3": {"Vzz_1e21_V_per_m2": -3.3, "asymmetry": 0.73}, "C4": {"Vzz_1e21_V_per_m2": 4.25, "asymmetry": 0.58}, "C5": {"Vzz_1e21_V_per_m2": 3.94, "asymmetry": 0.57}, "C6": {"Vzz_1e21_V_per_m2": 4.21, "asymmetry": 0.46}, "C7": {"Vzz_1e21_V_per_m2": -1.12, "asymmetry": 0.65}, "C8": {"Vzz_1e21_V_per_m2": 2.91, "asymmetry": 0.26}, "C9": {"Vzz_1e21_V_per_m2": 3.25, "asymmetry": 0.31}, "C10": {"Vzz_1e21_V_per_m2": -1.05, "asymmetry": 0.27}, "C11": {"Vzz_1e21_V_per_m2": -3.29, "asymmetry": 0.91}, "C12": {"Vzz_1e21_V_per_m2": 3.79, "asymmetry": 0.76}, "C13": {"Vzz_1e21_V_per_m2": 2.74, "asymmetry": 0.13}, "C14": {"Vzz_1e21_V_per_m2": 4.26, "asymmetry": 0.51}, "C15": {"Vzz_1e21_V_per_m2": 4.06, "asymmetry": 0.48}, "C16": {"Vzz_1e21_V_per_m2": 4.29, "asymmetry": 0.41}, "C17": {"Vzz_1e21_V_per_m2": 4.16, "asymmetry": 0.42}, "C18": {"Vzz_1e21_V_per_m2": 4.15, "asymmetry": 0.45}, "H1": {"Vzz_1e21_V_per_m2": 3.02, "asymmetry": 0.04, "isotope": "2H", "quadrupole_coupling_size_MHz": 0.208, "highest_NQR_line_MHz": 0.158}, "H2": {"Vzz_1e21_V_per_m2": 2.71, "asymmetry": 0.06, "isotope": "2H", "quadrupole_coupling_size_MHz": 0.187, "highest_NQR_line_MHz": 0.143}, "H3": {"Vzz_1e21_V_per_m2": 2.68, "asymmetry": 0.08, "isotope": "2H", "quadrupole_coupling_size_MHz": 0.185, "highest_NQR_line_MHz": 0.143}, "H4": {"Vzz_1e21_V_per_m2": 2.88, "asymmetry": 0.04, "isotope": "2H", "quadrupole_coupling_size_MHz": 0.199, "highest_NQR_line_MHz": 0.151}, "O": {"Vzz_1e21_V_per_m2": 13.7, "asymmetry": 0.17, "isotope": "17O", "quadrupole_coupling_size_MHz": 8.46, "highest_NQR_line_MHz": 2.52}, "N1": {"Vzz_1e21_V_per_m2": -10.2, "asymmetry": 0.05, "Vzz_axis": "at 57° to its shortest bond (to C)", "isotope": "14N", "quadrupole_coupling_size_MHz": 5.02, "highest_NQR_line_MHz": 3.83}, "N2": {"Vzz_1e21_V_per_m2": -9.08, "asymmetry": 0.06, "Vzz_axis": "at 53° to its shortest bond (to C)", "isotope": "14N", "quadrupole_coupling_size_MHz": 4.49, "highest_NQR_line_MHz": 3.43}, "F1": {"Vzz_1e21_V_per_m2": 29.1, "asymmetry": 0.13}, "F2": {"Vzz_1e21_V_per_m2": 29.3, "asymmetry": 0.13}, "F3": {"Vzz_1e21_V_per_m2": 28.4, "asymmetry": 0.16}, "F4": {"Vzz_1e21_V_per_m2": 28.6, "asymmetry": 0.15}, "F5": {"Vzz_1e21_V_per_m2": 29.0, "asymmetry": 0.16}, "F6": {"Vzz_1e21_V_per_m2": 29.0, "asymmetry": 0.15}, "F7": {"Vzz_1e21_V_per_m2": 28.9, "asymmetry": 0.19}, "F8": {"Vzz_1e21_V_per_m2": 28.3, "asymmetry": 0.17}, "F9": {"Vzz_1e21_V_per_m2": 29.1, "asymmetry": 0.13}, "F10": {"Vzz_1e21_V_per_m2": 29.2, "asymmetry": 0.13}}}, "structure": {"cell": {"a": 4.608, "b": 6.406, "c": 13.433, "alpha": 76.92, "beta": 87.41, "gamma": 85.91}, "sites": [["C", "1a", 0, 0, 0], ["C", "1a", -0.0028, 0.4945, 0.7514], ["C", "1a", 0.0604, 0.7882, 0.9963], ["C", "1a", 0.0936, 0.2525, 0.2739], ["C", "1a", 0.1109, 0.6593, 0.6778], ["C", "1a", 0.1346, 0.5255, 0.3655], ["C", "1a", 0.2278, 0.4372, 0.2818], ["C", "1a", 0.2689, 0.6892, 0.9368], ["C", "1a", 0.4951, 0.7077, 0.1856], ["C", "1a", 0.6365, 0.7476, 0.8067], ["C", "1a", 0.7115, 0.7911, 0.1115], ["C", "1a", 0.7573, 0.9098, 0.7303], ["C", "1a", 0.7757, 0.0023, 0.0736], ["C", "1a", 0.7631, 0.5386, 0.8133], ["C", "1a", 0.7915, 0.2546, 0.4231], ["C", "1a", 0.879, 0.1623, 0.342], ["C", "1a", 0.9213, 0.4362, 0.4349], ["C", "1a", 0.9903, 0.8675, 0.6677], ["H", "1a", 0.111, 0.1321, 0.9539], ["H", "1a", 0.2869, 0.5141, 0.9544], ["H", "1a", 0.3703, 0.8301, 0.2168], ["H", "1a", 0.6715, 0.1392, 0.0982], ["O", "1a", 0.8849, 0.6591, 0.0642], ["N", "1a", 0.42, 0.8143, 0.868], ["N", "1a", 0.4444, 0.5066, 0.2096], ["F", "1a", 0.1033, 0.0256, 0.5984], ["F", "1a", 0.1194, 0.2964, 0.7636], ["F", "1a", 0.1686, 0.1634, 0.195], ["F", "1a", 0.2627, 0.6935, 0.384], ["F", "1a", 0.3352, 0.6182, 0.6184], ["F", "1a", 0.5853, 0.1698, 0.4892], ["F", "1a", 0.6463, 0.1103, 0.7175], ["F", "1a", 0.6627, 0.3745, 0.8835], ["F", "1a", 0.7493, -0.0082, 0.3282], ["F", "1a", 0.8423, 0.5219, 0.5142]], "relaxed_in": "r²SCAN+rVV10", "starting_structure": "a measured one from the Crystallography Open Database"}, "ground_state": {"method": "r²SCAN+rVV10", "program": "dft", "energy_above_hull_meV_per_atom": 379, "magnetic_order": "none"}, "notes_on_the_results": {"notes": ["By Löwdin's projections, N1's p orbital along the axis of Vzz holds 1.62 electrons, and the two across it 1.14 each on average; N2's p orbital along the axis of Vzz holds 1.60 electrons, and the two across it 1.16 each on average. These counts move charge from anions to cations, so they compare only between sites with like neighbours, and to about 0.03 electron. In our tests such counts followed large changes of a gradient, but not always those of about 10%.", "Where the asymmetry is near 1, Vzz's sign and axis say little.", "The remaining notes are on the crystal's structure and ground state.", "Its volume ends 8% smaller than in the measured structure from which it began. The calculation leaves out thermal and zero-point expansion.", "In our tests on crystals of molecules, so narrow a gap in r²SCAN+rVV10 was typically 25 to 40% narrower than HSE06's, which may itself be too narrow."]}, "run_times": {"this_property": ["r²SCAN+rVV10 single point with electric field gradients (35 atoms, 120 k-points): 43 s on 16 vCPUs (Intel Xeon).", "r²SCAN+rVV10 single point (35 atoms, 120 k-points): 67 s on 16 vCPUs (Intel Xeon).", "Together these used 29 vCPU-minutes."]}}